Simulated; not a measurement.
{"material": "amorphous Hf₀.₇La₀.₃O₁.₅₉N₀.₁₈ on 4H-SiC", "family": "amorphous insulators on GaN and silicon carbide", "design": {"channel": "4H-SiC", "host": "Hf", "guest": "La", "share": 0.3, "nitrogen": 0.1}, "what": "one periodic stack of amorphous Hf₀.₇La₀.₃O₁.₅₉N₀.₁₈ and 4H-SiC(0001), with two interfaces", "formula": "Hf23La10C120H24N6O64Si120", "method": "Quenched from the melt with the learned potential PET-MAD, and partly relaxed in r²SCAN with the channel's inner planes held. The barriers use this stack's line-up, HSE06 edges for the channel, and dielectric-dependent PBE0 edges for the vibrating glass. The channel is two mirrored halves, whose backs are capped with hydrogen and face each other across a gap.", "check_against_measurements": {"summary": "Barriers for holes were compared with 18 photoemission values from three groups, mostly of simple oxides on GaN. A change of insulator within one group's values was 0.63 eV off, against 1.03 eV for predicting no change, but among the metal oxides alone it was hardly better than predicting no change. Barriers for electrons failed the same check (1.6 eV off, no better than no change), and oxynitrides, the interface's own dipole and the other properties are unchecked.", "properties": {"barrier for holes": {"bar": "missed, with an error in a change of 0.63 eV, where 0.5 was allowed and predicting no change gives 1.03", "least_change_taken_as_resolved": "0.65 eV"}}, "failed": {"barrier for electrons": "an error in a change of 1.63 eV, against a bar of 0.50 and 1.60 for predicting no change"}}, "known_limit": "Against 12 measured cases on GaN and SiC, ten of this method's conduction edges were within about 0.8 eV, as often high as low. MgO's was about 3 eV too low, and that of an oxide of Al and Ti 1.5 eV too high. So a change in the barrier for electrons between insulators was no better than predicting none.", "caveats": ["By our own rule, a cell is partly crystallised if its cations' strongest Bragg peak is over half a perfect crystal's. Glassy ones have 0.15 to 0.4 of it, and some lie between.", "The hybrid's gaps of these glasses can miss those of real films by about 2 eV either way. Silica's is 9.9 eV against a measured 8.9 (Afanas'ev and Stesmans, 2000), and MgO's barriers on GaN are 2.3 eV for holes and 0.1 for electrons, against a measured 1.2 and 2.8 (Supardan and colleagues, 2019)."], "against_photoemission": "This very pair wasn't compared. In the check's HfO₂ on 4H-SiC, the insulator's conduction edge over the channel's valence edge is 0.23 eV above one group's measured value, and the barrier for holes is 0.57 eV above one group's measured value. Nitrogen moves the valence edge, and this design may miss by another amount.", "quench_ps": 13.8, "partly_crystallised": false, "strongest_bragg_peak_of_the_cations": 0.23, "barriers_ev": {"electrons": 0.666, "holes": 1.29}, "r2scan_gap_at_one_k_point_ev": 1.001, "largest_force_left_ev_angstrom": 0.569, "structure_from_learned_potential": {"lattice_angstrom": [[9.228, 5.328, 0.0], [-9.228, 5.328, 0.0], [0.0, 0.0, 44.829]], "sites_fractional": [["Si", 0.9975, 0.5015, 0.6145], ["Si", 0.1566, 0.8335, 0.6116], ["Si", 0.9972, 0.0043, 0.6114], ["Si", 0.1707, 0.3402, 0.6143], ["Si", 0.3327, 0.6756, 0.6115], ["Si", 0.3333, 0.169, 0.6131], ["Si", 0.5021, 0.5033, 0.6107], ["Si", 0.6626, 0.8312, 0.6121], ["Si", 0.5072, 0.0053, 0.6109], ["Si", 0.6656, 0.3345, 0.6107], ["Si", 0.8299, 0.6668, 0.6108], ["Si", 0.8387, 0.1759, 0.6103], ["C", 0.1618, 0.6685, 0.5984], ["C", 0.3322, 0.0002, 0.5994], ["C", 0.1673, 0.1708, 0.5988], ["C", 0.335, 0.5064, 0.5983], ["C", 0.5006, 0.8362, 0.5971], ["C", 0.4979, 0.3337, 0.5974], ["C", 0.6664, 0.6687, 0.5969], ["C", 0.8296, 0.0014, 0.5979], ["C", 0.6689, 0.1712, 0.5964], ["C", 0.8341, 0.5021, 0.598], ["C", 0.9949, 0.8356, 0.5969], ["C", 0.0064, 0.3419, 0.598], ["Si", 0.1651, 0.6662, 0.5557], ["Si", 0.3329, 0.0, 0.5559], ["Si", 0.1669, 0.1679, 0.556], ["Si", 0.3332, 0.5009, 0.5557], ["Si", 0.5003, 0.8336, 0.5551], ["Si", 0.4991, 0.333, 0.5552], ["Si", 0.6667, 0.6672, 0.5549], ["Si", 0.8324, 0.9999, 0.5555], ["Si", 0.667, 0.1674, 0.5548], ["Si", 0.8341, 0.5003, 0.5555], ["Si", 0.999, 0.8336, 0.555], ["Si", 0.0019, 0.3357, 0.5558], ["C", 0.1667, 0.5, 0.5412], ["C", 0.3333, 0.8333, 0.5412], ["C", 0.1667, 1.0, 0.5412], ["C", 0.3333, 0.3333, 0.5412], ["C", 0.5, 0.6667, 0.5412], ["C", 0.5, 0.1667, 0.5412], ["C", 0.6667, 0.5, 0.5412], ["C", 0.8333, 0.8333, 0.5412], ["C", 0.6667, 1.0, 0.5412], ["C", 0.8333, 0.3333, 0.5412], ["C", 0.0, 0.6667, 0.5412], ["C", 0.0, 0.1667, 0.5412], ["Si", 0.1667, 0.5, 0.499], ["Si", 0.3333, 0.8333, 0.499], ["Si", 0.1667, 1.0, 0.499], ["Si", 0.3333, 0.3333, 0.499], ["Si", 0.5, 0.6667, 0.499], ["Si", 0.5, 0.1667, 0.499], ["Si", 0.6667, 0.5, 0.499], ["Si", 0.8333, 0.8333, 0.499], ["Si", 0.6667, 1.0, 0.499], ["Si", 0.8333, 0.3333, 0.499], ["Si", 0.0, 0.6667, 0.499], ["Si", 0.0, 0.1667, 0.499], ["C", 0.1667, 0.6667, 0.4849], ["C", 0.3333, 0.0, 0.4849], ["C", 0.1667, 0.1667, 0.4849], ["C", 0.3333, 0.5, 0.4849], ["C", 0.5, 0.8333, 0.4849], ["C", 0.5, 0.3333, 0.4849], ["C", 0.6667, 0.6667, 0.4849], ["C", 0.8333, 0.0, 0.4849], ["C", 0.6667, 0.1667, 0.4849], ["C", 0.8333, 0.5, 0.4849], ["C", 0.0, 0.8333, 0.4849], ["C", 0.0, 0.3333, 0.4849], ["Si", 0.1667, 0.6667, 0.4428], ["Si", 0.3333, 0.0, 0.4428], ["Si", 0.1667, 0.1667, 0.4428], ["Si", 0.3333, 0.5, 0.4428], ["Si", 0.5, 0.8333, 0.4428], ["Si", 0.5, 0.3333, 0.4428], ["Si", 0.6667, 0.6667, 0.4428], ["Si", 0.8333, 0.0, 0.4428], ["Si", 0.6667, 0.1667, 0.4428], ["Si", 0.8333, 0.5, 0.4428], ["Si", 0.0, 0.8333, 0.4428], ["Si", 0.0, 0.3333, 0.4428], ["C", 1.0, 0.5, 0.4289], ["C", 0.1667, 0.8333, 0.4289], ["C", 0.0, 0.0, 0.4289], ["C", 0.1667, 0.3333, 0.4289], ["C", 0.3333, 0.6667, 0.4289], ["C", 0.3333, 0.1667, 0.4289], ["C", 0.5, 0.5, 0.4289], ["C", 0.6667, 0.8333, 0.4289], ["C", 0.5, 1.0, 0.4289], ["C", 0.6667, 0.3333, 0.4289], ["C", 0.8333, 0.6667, 0.4289], ["C", 0.8333, 0.1667, 0.4289], ["Si", 1.0, 0.5, 0.3866], ["Si", 0.1667, 0.8333, 0.3866], ["Si", 0.0, 0.0, 0.3866], ["Si", 0.1667, 0.3333, 0.3866], ["Si", 0.3333, 0.6667, 0.3866], ["Si", 0.3333, 0.1667, 0.3866], ["Si", 0.5, 0.5, 0.3866], ["Si", 0.6667, 0.8333, 0.3866], ["Si", 0.5, 1.0, 0.3866], ["Si", 0.6667, 0.3333, 0.3866], ["Si", 0.8333, 0.6667, 0.3866], ["Si", 0.8333, 0.1667, 0.3866], ["C", 0.1667, 0.6667, 0.3726], ["C", 0.3333, 0.0, 0.3726], ["C", 0.1667, 0.1667, 0.3726], ["C", 0.3333, 0.5, 0.3726], ["C", 0.5, 0.8333, 0.3726], ["C", 0.5, 0.3333, 0.3726], ["C", 0.6667, 0.6667, 0.3726], ["C", 0.8333, 0.0, 0.3726], ["C", 0.6667, 0.1667, 0.3726], ["C", 0.8333, 0.5, 0.3726], ["C", 0.0, 0.8333, 0.3726], ["C", 0.0, 0.3333, 0.3726], ["H", 0.1667, 0.6667, 0.3487], ["H", 0.3333, 0.0, 0.3487], ["H", 0.1667, 0.1667, 0.3487], ["H", 0.3333, 0.5, 0.3487], ["H", 0.5, 0.8333, 0.3487], ["H", 0.5, 0.3333, 0.3487], ["H", 0.6667, 0.6667, 0.3487], ["H", 0.8333, 0.0, 0.3487], ["H", 0.6667, 0.1667, 0.3487], ["H", 0.8333, 0.5, 0.3487], ["H", 0.0, 0.8333, 0.3487], ["H", 0.0, 0.3333, 0.3487], ["Si", 0.0046, 0.5037, 0.999], ["Si", 0.1681, 0.8364, 0.0018], ["Si", 0.0014, 0.0009, 0.9989], ["Si", 0.1675, 0.3345, 0.0001], ["Si", 0.3363, 0.6692, 0.0032], ["Si", 0.3363, 0.1696, 0.0004], ["Si", 0.5012, 0.5008, 0.9996], ["Si", 0.67, 0.8346, 0.9979], ["Si", 0.5017, 0.0011, 0.9998], ["Si", 0.6638, 0.3331, 0.0016], ["Si", 0.8328, 0.6656, 0.9986], ["Si", 0.835, 0.1683, 0.9992], ["C", 0.1684, 0.669, 0.0146], ["C", 0.3362, 0.0027, 0.0144], ["C", 0.1682, 0.168, 0.014], ["C", 0.334, 0.5006, 0.0141], ["C", 0.5038, 0.8357, 0.0141], ["C", 0.4988, 0.3351, 0.0152], ["C", 0.6673, 0.6673, 0.0134], ["C", 0.8354, 0.0023, 0.0135], ["C", 0.6682, 0.1665, 0.0141], ["C", 0.8359, 0.5012, 0.0136], ["C", 0.9992, 0.8332, 0.014], ["C", 0.0009, 0.3352, 0.0136], ["Si", 0.1667, 0.6667, 0.0567], ["Si", 0.3341, 0.0009, 0.0563], ["Si", 0.1666, 0.1667, 0.056], ["Si", 0.3336, 0.5001, 0.0564], ["Si", 0.501, 0.8337, 0.0562], ["Si", 0.4995, 0.3338, 0.0565], ["Si", 0.6671, 0.6669, 0.0555], ["Si", 0.8337, 0.0004, 0.0555], ["Si", 0.6671, 0.1663, 0.0561], ["Si", 0.834, 0.5006, 0.0557], ["Si", 0.9991, 0.8332, 0.0559], ["Si", 0.9995, 0.3332, 0.0558], ["C", 0.1667, 0.5, 0.0701], ["C", 0.3333, 0.8333, 0.0701], ["C", 0.1667, 1.0, 0.0701], ["C", 0.3333, 0.3333, 0.0701], ["C", 0.5, 0.6667, 0.0701], ["C", 0.5, 0.1667, 0.0701], ["C", 0.6667, 0.5, 0.0701], ["C", 0.8333, 0.8333, 0.0701], ["C", 0.6667, 1.0, 0.0701], ["C", 0.8333, 0.3333, 0.0701], ["C", 0.0, 0.6667, 0.0701], ["C", 0.0, 0.1667, 0.0701], ["Si", 0.1667, 0.5, 0.1123], ["Si", 0.3333, 0.8333, 0.1123], ["Si", 0.1667, 1.0, 0.1123], ["Si", 0.3333, 0.3333, 0.1123], ["Si", 0.5, 0.6667, 0.1123], ["Si", 0.5, 0.1667, 0.1123], ["Si", 0.6667, 0.5, 0.1123], ["Si", 0.8333, 0.8333, 0.1123], ["Si", 0.6667, 1.0, 0.1123], ["Si", 0.8333, 0.3333, 0.1123], ["Si", 0.0, 0.6667, 0.1123], ["Si", 0.0, 0.1667, 0.1123], ["C", 0.1667, 0.6667, 0.1264], ["C", 0.3333, 0.0, 0.1264], ["C", 0.1667, 0.1667, 0.1264], ["C", 0.3333, 0.5, 0.1264], ["C", 0.5, 0.8333, 0.1264], ["C", 0.5, 0.3333, 0.1264], ["C", 0.6667, 0.6667, 0.1264], ["C", 0.8333, 0.0, 0.1264], ["C", 0.6667, 0.1667, 0.1264], ["C", 0.8333, 0.5, 0.1264], ["C", 0.0, 0.8333, 0.1264], ["C", 0.0, 0.3333, 0.1264], ["Si", 0.1667, 0.6667, 0.1685], ["Si", 0.3333, 0.0, 0.1685], ["Si", 0.1667, 0.1667, 0.1685], ["Si", 0.3333, 0.5, 0.1685], ["Si", 0.5, 0.8333, 0.1685], ["Si", 0.5, 0.3333, 0.1685], ["Si", 0.6667, 0.6667, 0.1685], ["Si", 0.8333, 0.0, 0.1685], ["Si", 0.6667, 0.1667, 0.1685], ["Si", 0.8333, 0.5, 0.1685], ["Si", 0.0, 0.8333, 0.1685], ["Si", 0.0, 0.3333, 0.1685], ["C", 1.0, 0.5, 0.1824], ["C", 0.1667, 0.8333, 0.1824], ["C", 0.0, 0.0, 0.1824], ["C", 0.1667, 0.3333, 0.1824], ["C", 0.3333, 0.6667, 0.1824], ["C", 0.3333, 0.1667, 0.1824], ["C", 0.5, 0.5, 0.1824], ["C", 0.6667, 0.8333, 0.1824], ["C", 0.5, 1.0, 0.1824], ["C", 0.6667, 0.3333, 0.1824], ["C", 0.8333, 0.6667, 0.1824], ["C", 0.8333, 0.1667, 0.1824], ["Si", 1.0, 0.5, 0.2247], ["Si", 0.1667, 0.8333, 0.2247], ["Si", 0.0, 0.0, 0.2247], ["Si", 0.1667, 0.3333, 0.2247], ["Si", 0.3333, 0.6667, 0.2247], ["Si", 0.3333, 0.1667, 0.2247], ["Si", 0.5, 0.5, 0.2247], ["Si", 0.6667, 0.8333, 0.2247], ["Si", 0.5, 1.0, 0.2247], ["Si", 0.6667, 0.3333, 0.2247], ["Si", 0.8333, 0.6667, 0.2247], ["Si", 0.8333, 0.1667, 0.2247], ["C", 0.1667, 0.6667, 0.2387], ["C", 0.3333, 0.0, 0.2387], ["C", 0.1667, 0.1667, 0.2387], ["C", 0.3333, 0.5, 0.2387], ["C", 0.5, 0.8333, 0.2387], ["C", 0.5, 0.3333, 0.2387], ["C", 0.6667, 0.6667, 0.2387], ["C", 0.8333, 0.0, 0.2387], ["C", 0.6667, 0.1667, 0.2387], ["C", 0.8333, 0.5, 0.2387], ["C", 0.0, 0.8333, 0.2387], ["C", 0.0, 0.3333, 0.2387], ["H", 0.1667, 0.6667, 0.2626], ["H", 0.3333, 0.0, 0.2626], ["H", 0.1667, 0.1667, 0.2626], ["H", 0.3333, 0.5, 0.2626], ["H", 0.5, 0.8333, 0.2626], ["H", 0.5, 0.3333, 0.2626], ["H", 0.6667, 0.6667, 0.2626], ["H", 0.8333, 0.0, 0.2626], ["H", 0.6667, 0.1667, 0.2626], ["H", 0.8333, 0.5, 0.2626], ["H", 0.0, 0.8333, 0.2626], ["H", 0.0, 0.3333, 0.2626], ["O", 0.9006, 0.4918, 0.7206], ["O", 0.8753, 0.1557, 0.7869], ["Hf", 0.6204, 0.6619, 0.6824], ["Hf", 0.8013, 0.2925, 0.7428], ["O", 0.7393, 0.4301, 0.7701], ["Hf", 0.7281, 0.716, 0.8237], ["O", 0.337, 0.1675, 0.9636], ["O", 0.165, 0.3335, 0.9637], ["O", 0.7084, 0.5017, 0.8257], ["O", 0.866, 0.2354, 0.8415], ["O", 0.6475, 0.8111, 0.6491], ["O", 0.8185, 0.6597, 0.702], ["O", 0.6774, 0.6929, 0.8977], ["O", 0.6695, 0.3373, 0.6468], ["La", 0.3338, 0.9328, 0.678], ["O", 0.0209, 0.5168, 0.9629], ["O", 0.8541, 0.1952, 0.6458], ["O", 0.2487, 0.2427, 0.7136], ["O", 0.9888, 0.9973, 0.6479], ["O", 0.567, 0.1214, 0.8269], ["La", 0.4792, 0.6749, 0.8744], ["Hf", 0.4179, 0.3444, 0.9304], ["O", 0.019, 0.2922, 0.8972], ["Hf", 0.1092, 0.2582, 0.7384], ["Hf", 0.6455, 0.9865, 0.9339], ["O", 0.891, 0.1699, 0.7278], ["O", 0.7468, 0.7061, 0.7804], ["O", 0.5861, 0.4457, 0.6991], ["Hf", 0.1294, 0.9327, 0.7501], ["O", 0.3736, 0.443, 0.8957], ["Hf", 0.176, 0.9908, 0.9358], ["O", 0.4881, 0.827, 0.9117], ["O", 0.6078, 0.6839, 0.7309], ["O", 0.5041, 0.993, 0.9635], ["O", 0.8226, 0.6624, 0.6485], ["Hf", 0.7878, 0.4578, 0.6799], ["Hf", 0.6941, 0.0506, 0.8115], ["O", 0.0372, 0.0476, 0.7584], ["O", 0.985, 0.4413, 0.7718], ["O", 0.8772, 0.4691, 0.8843], ["La", 0.7258, 0.0513, 0.6798], ["O", 0.1681, 0.3877, 0.8421], ["Hf", 0.0291, 0.3406, 0.8055], ["Hf", 0.0338, 0.1798, 0.9349], ["O", 0.14, 0.4469, 0.721], ["O", 0.1221, 0.9221, 0.7066], ["Hf", 0.1046, 0.6114, 0.7396], ["O", 0.7057, 0.2592, 0.7032], ["Hf", 0.6843, 0.545, 0.7401], ["La", 0.1082, 0.8999, 0.8652], ["O", 0.8428, 0.0022, 0.9141], ["O", 0.3012, 0.7217, 0.7625], ["La", 0.4968, 0.26, 0.793], ["Hf", 0.2057, 0.5357, 0.6766], ["Hf", 0.0431, 0.4563, 0.8686], ["O", 0.9409, 0.7544, 0.8288], ["La", 0.8124, 0.3789, 0.9324], ["N", 0.6762, 0.8425, 0.9606], ["Hf", 0.3537, 0.3428, 0.6757], ["N", 0.0096, 0.0039, 0.961], ["O", 0.8272, 0.6633, 0.9622], ["O", 0.4872, 0.488, 0.9636], ["O", 0.198, 0.7036, 0.7014], ["O", 0.5174, 0.505, 0.6473], ["O", 0.4001, 0.5572, 0.6913], ["O", 0.9962, 0.8512, 0.9093], ["O", 0.5261, 0.0099, 0.6472], ["O", 0.3315, 0.0264, 0.7655], ["Hf", 0.8507, 0.0815, 0.8717], ["O", 0.7113, 0.1393, 0.8984], ["O", 0.5845, 0.882, 0.7814], ["O", 0.6462, 0.3258, 0.9663], ["O", 0.1899, 0.3551, 0.7785], ["O", 0.9928, 0.5036, 0.6528], ["O", 0.5124, 0.6137, 0.8238], ["O", 0.2646, 0.9171, 0.9059], ["O", 0.8386, 0.174, 0.9617], ["O", 0.8112, 0.8864, 0.6966], ["O", 0.1763, 0.8424, 0.9656], ["O", 0.5107, 0.9376, 0.7156], ["Hf", 0.9634, 0.8436, 0.6755], ["La", 0.7865, 0.9177, 0.7478], ["N", 0.0264, 0.7285, 0.765], ["O", 0.3247, 0.6974, 0.6479], ["O", 0.3396, 0.175, 0.6504], ["Hf", 0.8045, 0.7946, 0.9315], ["Hf", 0.4564, 0.9341, 0.7561], ["Hf", 0.2332, 0.2716, 0.8687], ["O", 0.5708, 0.3324, 0.9098], ["O", 0.2122, 0.6214, 0.8854], ["O", 0.4936, 0.4263, 0.7615], ["N", 0.7269, 0.9168, 0.8414], ["Hf", 0.9041, 0.5831, 0.7992], ["O", 0.6246, 0.1421, 0.7673], ["O", 0.3642, 0.2269, 0.8467], ["O", 0.0156, 0.5167, 0.8258], ["La", 0.4274, 0.5932, 0.7742], ["La", 0.2608, 0.7252, 0.9322], ["La", 0.6405, 0.3037, 0.8639], ["N", 0.2078, 0.1761, 0.9131], ["N", 0.1951, 0.3616, 0.6528], ["O", 0.0389, 0.0812, 0.8612], ["O", 0.1285, 0.8333, 0.6483]]}, "structure_after_r2scan": {"lattice_angstrom": [[9.228, 5.328, 0.0], [-9.228, 5.328, 0.0], [0.0, 0.0, 44.829]], "sites_fractional": [["Si", 0.999, 0.5006, 0.6125], ["Si", 0.1587, 0.8317, 0.6109], ["Si", 0.9967, 0.0003, 0.6118], ["Si", 0.1699, 0.3367, 0.6142], ["Si", 0.3311, 0.6715, 0.6111], ["Si", 0.334, 0.1664, 0.612], ["Si", 0.5012, 0.5001, 0.6093], ["Si", 0.661, 0.828, 0.6112], ["Si", 0.5075, 0.003, 0.6107], ["Si", 0.666, 0.3338, 0.6102], ["Si", 0.8293, 0.6649, 0.6102], ["Si", 0.8371, 0.1751, 0.6103], ["C", 0.1628, 0.6673, 0.5975], ["C", 0.3333, 0.9985, 0.5989], ["C", 0.1662, 0.1672, 0.5988], ["C", 0.3339, 0.5036, 0.5979], ["C", 0.4992, 0.8334, 0.5968], ["C", 0.498, 0.3315, 0.5966], ["C", 0.6661, 0.6667, 0.5962], ["C", 0.8298, 0.0003, 0.5983], ["C", 0.6682, 0.1696, 0.5961], ["C", 0.834, 0.5011, 0.5972], ["C", 0.9956, 0.8337, 0.5968], ["C", 0.0055, 0.3386, 0.5976], ["Si", 0.1654, 0.6663, 0.5553], ["Si", 0.3333, 0.9996, 0.5557], ["Si", 0.1665, 0.1671, 0.556], ["Si", 0.3329, 0.5005, 0.5556], ["Si", 0.4999, 0.8331, 0.555], ["Si", 0.4992, 0.3324, 0.5549], ["Si", 0.6667, 0.6669, 0.5546], ["Si", 0.8324, 0.9998, 0.5556], ["Si", 0.6669, 0.1671, 0.5548], ["Si", 0.834, 0.5002, 0.5552], ["Si", 0.9991, 0.8333, 0.555], ["Si", 0.0018, 0.3348, 0.5556], ["C", 0.1667, 0.5, 0.5412], ["C", 0.3333, 0.8333, 0.5412], ["C", 0.1667, 1.0, 0.5412], ["C", 0.3333, 0.3333, 0.5412], ["C", 0.5, 0.6667, 0.5412], ["C", 0.5, 0.1667, 0.5412], ["C", 0.6667, 0.5, 0.5412], ["C", 0.8333, 0.8333, 0.5412], ["C", 0.6667, 1.0, 0.5412], ["C", 0.8333, 0.3333, 0.5412], ["C", 0.0, 0.6667, 0.5412], ["C", 0.0, 0.1667, 0.5412], ["Si", 0.1667, 0.5, 0.499], ["Si", 0.3333, 0.8333, 0.499], ["Si", 0.1667, 1.0, 0.499], ["Si", 0.3333, 0.3333, 0.499], ["Si", 0.5, 0.6667, 0.499], ["Si", 0.5, 0.1667, 0.499], ["Si", 0.6667, 0.5, 0.499], ["Si", 0.8333, 0.8333, 0.499], ["Si", 0.6667, 1.0, 0.499], ["Si", 0.8333, 0.3333, 0.499], ["Si", 0.0, 0.6667, 0.499], ["Si", 0.0, 0.1667, 0.499], ["C", 0.1667, 0.6667, 0.4849], ["C", 0.3333, 0.0, 0.4849], ["C", 0.1667, 0.1667, 0.4849], ["C", 0.3333, 0.5, 0.4849], ["C", 0.5, 0.8333, 0.4849], ["C", 0.5, 0.3333, 0.4849], ["C", 0.6667, 0.6667, 0.4849], ["C", 0.8333, 0.0, 0.4849], ["C", 0.6667, 0.1667, 0.4849], ["C", 0.8333, 0.5, 0.4849], ["C", 0.0, 0.8333, 0.4849], ["C", 0.0, 0.3333, 0.4849], ["Si", 0.1667, 0.6667, 0.4428], ["Si", 0.3333, 0.0, 0.4428], ["Si", 0.1667, 0.1667, 0.4428], ["Si", 0.3333, 0.5, 0.4428], ["Si", 0.5, 0.8333, 0.4428], ["Si", 0.5, 0.3333, 0.4428], ["Si", 0.6667, 0.6667, 0.4428], ["Si", 0.8333, 0.0, 0.4428], ["Si", 0.6667, 0.1667, 0.4428], ["Si", 0.8333, 0.5, 0.4428], ["Si", 0.0, 0.8333, 0.4428], ["Si", 0.0, 0.3333, 0.4428], ["C", 1.0, 0.5, 0.4289], ["C", 0.1667, 0.8333, 0.4289], ["C", 0.0, 0.0, 0.4289], ["C", 0.1667, 0.3333, 0.4289], ["C", 0.3333, 0.6667, 0.4289], ["C", 0.3333, 0.1667, 0.4289], ["C", 0.5, 0.5, 0.4289], ["C", 0.6667, 0.8333, 0.4289], ["C", 0.5, 1.0, 0.4289], ["C", 0.6667, 0.3333, 0.4289], ["C", 0.8333, 0.6667, 0.4289], ["C", 0.8333, 0.1667, 0.4289], ["Si", 1.0, 0.5, 0.3866], ["Si", 0.1667, 0.8333, 0.3866], ["Si", 0.0, 0.0, 0.3866], ["Si", 0.1667, 0.3333, 0.3866], ["Si", 0.3333, 0.6667, 0.3866], ["Si", 0.3333, 0.1667, 0.3866], ["Si", 0.5, 0.5, 0.3866], ["Si", 0.6667, 0.8333, 0.3866], ["Si", 0.5, 1.0, 0.3866], ["Si", 0.6667, 0.3333, 0.3866], ["Si", 0.8333, 0.6667, 0.3866], ["Si", 0.8333, 0.1667, 0.3866], ["C", 0.1667, 0.6667, 0.3726], ["C", 0.3333, 0.0, 0.3726], ["C", 0.1667, 0.1667, 0.3726], ["C", 0.3333, 0.5, 0.3726], ["C", 0.5, 0.8333, 0.3726], ["C", 0.5, 0.3333, 0.3726], ["C", 0.6667, 0.6667, 0.3726], ["C", 0.8333, 0.0, 0.3726], ["C", 0.6667, 0.1667, 0.3726], ["C", 0.8333, 0.5, 0.3726], ["C", 0.0, 0.8333, 0.3726], ["C", 0.0, 0.3333, 0.3726], ["H", 0.1667, 0.6667, 0.3487], ["H", 0.3333, 0.0, 0.3487], ["H", 0.1667, 0.1667, 0.3487], ["H", 0.3333, 0.5, 0.3487], ["H", 0.5, 0.8333, 0.3487], ["H", 0.5, 0.3333, 0.3487], ["H", 0.6667, 0.6667, 0.3487], ["H", 0.8333, 0.0, 0.3487], ["H", 0.6667, 0.1667, 0.3487], ["H", 0.8333, 0.5, 0.3487], ["H", 0.0, 0.8333, 0.3487], ["H", 0.0, 0.3333, 0.3487], ["Si", 0.0025, 0.4985, 0.998], ["Si", 0.1689, 0.8343, 0.0013], ["Si", 0.0014, 0.9974, 0.9987], ["Si", 0.1663, 0.3306, 0.9996], ["Si", 0.3368, 0.6661, 0.0087], ["Si", 0.3365, 0.1666, 0.0002], ["Si", 0.5036, 0.4982, 0.9994], ["Si", 0.6708, 0.8311, 0.9984], ["Si", 0.5006, 0.9989, 0.9997], ["Si", 0.6672, 0.3286, 0.0006], ["Si", 0.8342, 0.6633, 0.0004], ["Si", 0.8337, 0.1631, 0.9987], ["C", 0.1681, 0.6653, 0.014], ["C", 0.3359, 1.0, 0.0143], ["C", 0.1686, 0.1659, 0.0137], ["C", 0.3344, 0.4972, 0.0137], ["C", 0.5035, 0.8332, 0.0141], ["C", 0.5016, 0.3324, 0.0143], ["C", 0.6677, 0.6644, 0.0138], ["C", 0.8354, 0.9988, 0.0137], ["C", 0.6679, 0.1624, 0.014], ["C", 0.8364, 0.498, 0.0137], ["C", 0.0008, 0.8309, 0.0141], ["C", 0.0004, 0.332, 0.0129], ["Si", 0.1658, 0.6662, 0.057], ["Si", 0.3341, 0.0009, 0.0562], ["Si", 0.1662, 0.1661, 0.0557], ["Si", 0.3335, 0.4986, 0.0569], ["Si", 0.5016, 0.8343, 0.0569], ["Si", 0.5006, 0.3333, 0.056], ["Si", 0.6673, 0.6663, 0.0558], ["Si", 0.8341, 0.9998, 0.0555], ["Si", 0.6669, 0.1657, 0.0559], ["Si", 0.8337, 0.4992, 0.0557], ["Si", 0.9998, 0.8335, 0.056], ["Si", 0.9989, 0.3321, 0.0554], ["C", 0.1667, 0.5, 0.0701], ["C", 0.3333, 0.8333, 0.0701], ["C", 0.1667, 1.0, 0.0701], ["C", 0.3333, 0.3333, 0.0701], ["C", 0.5, 0.6667, 0.0701], ["C", 0.5, 0.1667, 0.0701], ["C", 0.6667, 0.5, 0.0701], ["C", 0.8333, 0.8333, 0.0701], ["C", 0.6667, 1.0, 0.0701], ["C", 0.8333, 0.3333, 0.0701], ["C", 0.0, 0.6667, 0.0701], ["C", 0.0, 0.1667, 0.0701], ["Si", 0.1667, 0.5, 0.1123], ["Si", 0.3333, 0.8333, 0.1123], ["Si", 0.1667, 1.0, 0.1123], ["Si", 0.3333, 0.3333, 0.1123], ["Si", 0.5, 0.6667, 0.1123], ["Si", 0.5, 0.1667, 0.1123], ["Si", 0.6667, 0.5, 0.1123], ["Si", 0.8333, 0.8333, 0.1123], ["Si", 0.6667, 1.0, 0.1123], ["Si", 0.8333, 0.3333, 0.1123], ["Si", 0.0, 0.6667, 0.1123], ["Si", 0.0, 0.1667, 0.1123], ["C", 0.1667, 0.6667, 0.1264], ["C", 0.3333, 0.0, 0.1264], ["C", 0.1667, 0.1667, 0.1264], ["C", 0.3333, 0.5, 0.1264], ["C", 0.5, 0.8333, 0.1264], ["C", 0.5, 0.3333, 0.1264], ["C", 0.6667, 0.6667, 0.1264], ["C", 0.8333, 0.0, 0.1264], ["C", 0.6667, 0.1667, 0.1264], ["C", 0.8333, 0.5, 0.1264], ["C", 0.0, 0.8333, 0.1264], ["C", 0.0, 0.3333, 0.1264], ["Si", 0.1667, 0.6667, 0.1685], ["Si", 0.3333, 0.0, 0.1685], ["Si", 0.1667, 0.1667, 0.1685], ["Si", 0.3333, 0.5, 0.1685], ["Si", 0.5, 0.8333, 0.1685], ["Si", 0.5, 0.3333, 0.1685], ["Si", 0.6667, 0.6667, 0.1685], ["Si", 0.8333, 0.0, 0.1685], ["Si", 0.6667, 0.1667, 0.1685], ["Si", 0.8333, 0.5, 0.1685], ["Si", 0.0, 0.8333, 0.1685], ["Si", 0.0, 0.3333, 0.1685], ["C", 1.0, 0.5, 0.1824], ["C", 0.1667, 0.8333, 0.1824], ["C", 0.0, 0.0, 0.1824], ["C", 0.1667, 0.3333, 0.1824], ["C", 0.3333, 0.6667, 0.1824], ["C", 0.3333, 0.1667, 0.1824], ["C", 0.5, 0.5, 0.1824], ["C", 0.6667, 0.8333, 0.1824], ["C", 0.5, 1.0, 0.1824], ["C", 0.6667, 0.3333, 0.1824], ["C", 0.8333, 0.6667, 0.1824], ["C", 0.8333, 0.1667, 0.1824], ["Si", 1.0, 0.5, 0.2247], ["Si", 0.1667, 0.8333, 0.2247], ["Si", 0.0, 0.0, 0.2247], ["Si", 0.1667, 0.3333, 0.2247], ["Si", 0.3333, 0.6667, 0.2247], ["Si", 0.3333, 0.1667, 0.2247], ["Si", 0.5, 0.5, 0.2247], ["Si", 0.6667, 0.8333, 0.2247], ["Si", 0.5, 1.0, 0.2247], ["Si", 0.6667, 0.3333, 0.2247], ["Si", 0.8333, 0.6667, 0.2247], ["Si", 0.8333, 0.1667, 0.2247], ["C", 0.1667, 0.6667, 0.2387], ["C", 0.3333, 0.0, 0.2387], ["C", 0.1667, 0.1667, 0.2387], ["C", 0.3333, 0.5, 0.2387], ["C", 0.5, 0.8333, 0.2387], ["C", 0.5, 0.3333, 0.2387], ["C", 0.6667, 0.6667, 0.2387], ["C", 0.8333, 0.0, 0.2387], ["C", 0.6667, 0.1667, 0.2387], ["C", 0.8333, 0.5, 0.2387], ["C", 0.0, 0.8333, 0.2387], ["C", 0.0, 0.3333, 0.2387], ["H", 0.1667, 0.6667, 0.2626], ["H", 0.3333, 0.0, 0.2626], ["H", 0.1667, 0.1667, 0.2626], ["H", 0.3333, 0.5, 0.2626], ["H", 0.5, 0.8333, 0.2626], ["H", 0.5, 0.3333, 0.2626], ["H", 0.6667, 0.6667, 0.2626], ["H", 0.8333, 0.0, 0.2626], ["H", 0.6667, 0.1667, 0.2626], ["H", 0.8333, 0.5, 0.2626], ["H", 0.0, 0.8333, 0.2626], ["H", 0.0, 0.3333, 0.2626], ["O", 0.9562, 0.4504, 0.7116], ["O", 0.8809, 0.1185, 0.7865], ["Hf", 0.6179, 0.6484, 0.6799], ["Hf", 0.8135, 0.2758, 0.7395], ["O", 0.7521, 0.4164, 0.7621], ["Hf", 0.7309, 0.6833, 0.8216], ["O", 0.3368, 0.1625, 0.9635], ["O", 0.1678, 0.3308, 0.9629], ["O", 0.7055, 0.4682, 0.8188], ["O", 0.8562, 0.1961, 0.8401], ["O", 0.6454, 0.8053, 0.648], ["O", 0.8344, 0.6225, 0.7024], ["O", 0.6906, 0.6664, 0.9024], ["O", 0.6742, 0.3412, 0.6461], ["La", 0.3404, 0.9216, 0.6784], ["O", 0.0176, 0.5147, 0.9618], ["O", 0.8484, 0.198, 0.6459], ["O", 0.2525, 0.2202, 0.7114], ["O", 0.9856, 0.9858, 0.6483], ["O", 0.5564, 0.0805, 0.8244], ["La", 0.5051, 0.6631, 0.8762], ["Hf", 0.4025, 0.3375, 0.9312], ["O", 0.011, 0.2611, 0.895], ["Hf", 0.1225, 0.2392, 0.7384], ["Hf", 0.64, 0.9744, 0.9347], ["O", 0.9074, 0.1554, 0.7252], ["O", 0.7451, 0.683, 0.7785], ["O", 0.5705, 0.4354, 0.6969], ["Hf", 0.1401, 0.9103, 0.7491], ["O", 0.3623, 0.4316, 0.895], ["Hf", 0.1768, 0.9852, 0.9356], ["O", 0.4823, 0.7994, 0.9139], ["O", 0.608, 0.6673, 0.7293], ["O", 0.5001, 0.9843, 0.9634], ["O", 0.8203, 0.6609, 0.6478], ["Hf", 0.8131, 0.4428, 0.6782], ["Hf", 0.697, 0.0206, 0.8113], ["O", 0.0486, 0.0249, 0.7573], ["O", 0.9861, 0.4134, 0.7707], ["O", 0.8352, 0.4034, 0.8829], ["La", 0.7375, 0.0337, 0.6781], ["O", 0.1559, 0.3609, 0.8427], ["Hf", 0.0267, 0.3081, 0.8051], ["Hf", 0.0222, 0.1734, 0.9358], ["O", 0.1864, 0.4417, 0.7247], ["O", 0.1276, 0.9065, 0.7057], ["Hf", 0.1211, 0.5896, 0.7403], ["O", 0.7036, 0.2516, 0.7028], ["Hf", 0.6677, 0.5198, 0.7366], ["La", 0.1173, 0.8857, 0.8642], ["O", 0.8392, 0.9872, 0.9146], ["O", 0.3163, 0.7045, 0.7625], ["La", 0.5257, 0.2462, 0.7906], ["Hf", 0.2068, 0.5262, 0.6774], ["Hf", 0.0178, 0.4229, 0.868], ["O", 0.942, 0.7245, 0.8275], ["La", 0.8067, 0.4628, 0.931], ["N", 0.6724, 0.8328, 0.961], ["Hf", 0.3555, 0.3331, 0.6749], ["N", 0.0065, 0.9941, 0.9606], ["O", 0.8308, 0.6602, 0.9637], ["O", 0.4897, 0.4869, 0.9634], ["O", 0.2143, 0.6989, 0.7034], ["O", 0.5162, 0.4973, 0.6455], ["O", 0.4041, 0.5564, 0.688], ["O", 0.0007, 0.8304, 0.9105], ["O", 0.5295, 0.0054, 0.6469], ["O", 0.3463, 0.0081, 0.7613], ["Hf", 0.8446, 0.049, 0.8711], ["O", 0.6798, 0.0789, 0.8934], ["O", 0.5936, 0.8567, 0.7802], ["O", 0.6628, 0.3165, 0.9651], ["O", 0.1921, 0.328, 0.78], ["O", 0.9976, 0.5037, 0.6503], ["O", 0.5146, 0.5832, 0.8255], ["O", 0.2786, 0.9233, 0.9053], ["O", 0.8366, 0.1573, 0.9614], ["O", 0.8105, 0.8567, 0.6956], ["O", 0.1772, 0.8358, 0.9651], ["O", 0.5308, 0.9262, 0.7143], ["Hf", 0.9675, 0.8285, 0.675], ["La", 0.7963, 0.8993, 0.7479], ["N", 0.0368, 0.7042, 0.7637], ["O", 0.3172, 0.6865, 0.6475], ["O", 0.3421, 0.1715, 0.6491], ["Hf", 0.8143, 0.7987, 0.9342], ["Hf", 0.471, 0.9154, 0.7547], ["Hf", 0.2197, 0.2469, 0.8702], ["O", 0.5539, 0.3214, 0.9111], ["O", 0.1614, 0.6047, 0.8857], ["O", 0.4874, 0.3967, 0.7603], ["N", 0.7239, 0.8809, 0.8411], ["Hf", 0.907, 0.5559, 0.7967], ["O", 0.6426, 0.1225, 0.766], ["O", 0.3375, 0.1706, 0.8524], ["O", 0.005, 0.4816, 0.8246], ["La", 0.4253, 0.5665, 0.776], ["La", 0.2525, 0.715, 0.9298], ["La", 0.5929, 0.215, 0.8699], ["N", 0.1973, 0.1662, 0.9144], ["N", 0.1924, 0.3545, 0.6525], ["O", 0.0334, 0.0513, 0.8609], ["O", 0.1349, 0.8297, 0.6477]]}, "definitions": "The barrier for holes is the channel's valence edge less the insulator's, and that for electrons is the insulator's conduction edge less the channel's. By our own rule, the glass's valence edge passes over one filled level for every 20 anions, which in oxides usually puts it 0.2 to 0.7 eV under the highest, and with nitrogen can put it further. Its conduction edge passes over up to as many empty levels that are spread over fewer than ten atoms.", "run_times": ["r²SCAN and HSE06 on the channel's crystal (8 atoms): 8 s on 16 vCPUs (Intel Xeon).", "melt, quench and vibrations of the glass with PET-MAD, 6 runs (94 atoms): 1,290 to 2,328 s each on 4 vCPUs (AMD EPYC, Intel Xeon).", "r²SCAN relaxation of the glass in the DFT code, 6 runs (94 atoms): 141 to 1,200 s each on 16 vCPUs (AMD EPYC, Intel Xeon).", "levels of the glass in the DFT code, once with HSE06 and twice with dielectric-dependent PBE0, 6 runs (94 atoms): 397 to 1,052 s each on 16 vCPUs (AMD EPYC, Intel Xeon).", "melt and quench of the insulator on the channel with PET-MAD, 10 runs (271 atoms): 1,220 to 4,034 s each on 16 vCPUs (AMD EPYC).", "r²SCAN relaxation of the stack in the DFT code, 10 runs (367 atoms): 271 to 783 s each on 16 vCPUs (AMD EPYC, Intel Xeon)."]}